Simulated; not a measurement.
{"series": "Ca in place of Ga at the dislocations of GaN", "what_changes": "the dislocation", "about": "These values are gathered from the members' own records, and the series may have further members that aren't given here. A pair of members is compared in the methods that have both. The methods disagree on it if two put it in opposite orders, each by more than any stated margin, and it's otherwise too close to tell if one is within that margin. Signs are counted likewise. A percentage is null where the mean size is within the margin. Agreement between methods doesn't show that they're right.", "quantities": [{"quantity": "the binding energy at the best place found, with the Fermi level at mid-gap unless a note says otherwise, in eV (positive for attraction)", "methods_and_checks": ["Plane-wave PAW DFT, on periodic arrays of dislocations 1 to 4 nm apart. r²SCAN relaxed the structures, and the other methods are single points. This kind of calculation missed its small check against measurements. In Si, r²SCAN binds neutral O 44% and neutral B 90% more strongly than measured, and neutral Au 53% more weakly, though measurements average over sites. A weaker check of sites, mostly against images of nitride alloys, passed with 9 of 10: in eight cases in GaN, AlN and diamond (four from one experiment) r²SCAN puts the solute on the observed side of the core, as its size alone would, and in GaN it picks the dislocation that gathers more Al, but not the one that gathers more Mg. Binding energies in other hosts, and the charge levels, are unchecked."], "members": [{"member": "perfect basal screw dislocation (shuffle set)", "note": "Its charge is −1 at the core and −1 in the perfect crystal.", "r²SCAN": 1.77, "HSE06": 1.76, "dielectric-dependent r²SCAN hybrid": 1.84}, {"member": "threading edge (a-type) dislocation (5/7 ring)", "note": "Its charge is 0 at the core and −1 in the perfect crystal. Its Fermi level is 51% of the way up the gap.", "r²SCAN": 2.09, "HSE06": 2.19, "dielectric-dependent r²SCAN hybrid": 2.28}, {"member": "threading edge (a-type) dislocation (8 ring)", "note": "Its charge is −1 at the core and −1 in the perfect crystal. Its record lists doubts.", "r²SCAN": 3.01, "HSE06": 3.07, "dielectric-dependent r²SCAN hybrid": 3.37}, {"member": "threading screw (c-type) dislocation", "note": "Its charge is 0 at the core and −1 in the perfect crystal.", "r²SCAN": 1.88, "HSE06": 1.94, "dielectric-dependent r²SCAN hybrid": 1.99}, {"member": "threading mixed (a+c) dislocation", "note": "Its charge is −1 at the core and −1 in the perfect crystal. Its record lists doubts.", "r²SCAN": 2.5, "HSE06": 2.53, "dielectric-dependent r²SCAN hybrid": 2.7}], "agreement": {"margin": 0.03, "all methods": {"on_each_member's_sign": {"agree": 5, "disagree": 0}, "on_each_pair's_order": {"agree": 10, "disagree": 0}}, "HSE06 against r²SCAN": {"on_each_member's_sign": {"agree": 5, "disagree": 0}, "on_each_pair's_order": {"agree": 10, "disagree": 0}, "mean_difference": 0.048, "mean_absolute_difference_as_percent_of_the_mean_size": 2.3, "mean_absolute_difference_in_changes_between_members_as_percent_of_their_mean_size": 8.1}, "dielectric-dependent r²SCAN hybrid against r²SCAN": {"on_each_member's_sign": {"agree": 5, "disagree": 0}, "on_each_pair's_order": {"agree": 10, "disagree": 0}, "mean_difference": 0.186, "mean_absolute_difference_as_percent_of_the_mean_size": 8.3, "mean_absolute_difference_in_changes_between_members_as_percent_of_their_mean_size": 21.6}}}]}